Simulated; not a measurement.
{"formula": "ZnSeF", "space_group": "C2", "property": "phonon spectrum", "method": {"name": "harmonic phonons by finite displacements in r²SCAN", "program": "The DFT code for the forces and phonopy 4.13 for the dynamical matrices, with our own scripts for the force constants, their interpolation and the sums", "known_error": "In our tests of r²SCAN on insulators without moments, the highest optical frequency at Γ, without any longitudinal shift, was typically 1.3% from the measured one (91 crystals) and the entropy at 298 K 1.2% (62), with nine in ten within about 6 and 4%, but one soft polar mode was 30% too low. Those tests had phonopy's usual interpolation, and not this one, which hasn't been tested against measurement. It's least sure for the softest sound waves, which it can make too stiff or too soft, and so for the displacements, above all in layers, chains or molecules."}, "notes": ["The force constants are from frozen waves at 6 distinct wavevectors, on a superlattice that is at least 10 Å across.", "The LO–TO splitting is from Born charges and ε∞ found by perturbation theory with r²SCAN.", "The optical frequencies at Γ are without the shift of the longitudinal modes.", "The sums over the modes are given whether or not the crystal survives to each temperature, and leave out anharmonicity and thermal expansion.", "An instability between the calculated wavevectors could be missed, as could a weak one to a uniform strain.", "The Debye temperature is that of a Debye spectrum with the same mean frequency, and can lie far from the usual one, which rests on the sound waves.", "Wavevectors q are in the reciprocal axes of the conventional cell.", "The remaining notes are on the crystal's structure and ground state.", "The gap in r²SCAN is typically 20 to 30% too narrow, by our tests."], "values": {"has_imaginary_modes": false, "highest_frequency_cm-1": 529, "optical_frequencies_at_gamma_cm-1": [67, 98, 103, 119, 136, 144, 175, 192, 222, 229, 261, 304, 334, 442, 501], "highest_longitudinal_frequency_at_gamma_cm-1": 529, "frequencies_at_zone_boundary_cm-1": {"q = (0, 0, 1/2)": [19, 28, 63, 65, 94, 113, 119, 135, 142, 180, 191, 223, 232, 265, 307, 334, 458, 516], "q = (1/2, 1/2, 1/2)": [31, 57, 72, 74, 87, 114, 119, 128, 142, 181, 187, 228, 236, 265, 308, 346, 465, 497], "q = (1/2, 1/2, 0)": [32, 50, 68, 72, 81, 94, 112, 135, 161, 180, 191, 226, 241, 262, 312, 351, 444, 510], "q = (1, 0, 0)": [36, 44, 55, 75, 86, 91, 105, 140, 148, 173, 191, 226, 245, 264, 307, 340, 443, 510], "q = (1, 0, 1/2)": [37, 40, 71, 77, 83, 119, 121, 124, 155, 171, 191, 226, 242, 266, 302, 340, 466, 493]}, "dispersion_cm-1": {"(ζ, 0, 0)": {"ζ = 0": [0, 0, 0, 67, 100, 103, 119, 136, 162, 175, 197, 222, 249, 261, 304, 334, 444, 523], "ζ = 1/4*": [17, 23, 38, 70, 95, 99, 116, 135, 163, 176, 196, 223, 248, 262, 305, 336, 444, 521], "ζ = 1/2*": [31, 42, 61, 75, 84, 92, 110, 133, 162, 177, 194, 225, 246, 263, 306, 338, 444, 517], "ζ = 3/4*": [39, 51, 56, 73, 83, 89, 110, 135, 155, 175, 192, 226, 244, 264, 307, 340, 443, 512], "ζ = 1": [36, 44, 55, 75, 86, 91, 105, 140, 148, 173, 191, 226, 245, 264, 307, 340, 443, 510]}, "(0, ζ, 0)": {"ζ = 0": [0, 0, 0, 67, 98, 110, 119, 137, 144, 175, 192, 229, 243, 261, 313, 359, 442, 501], "ζ = 1/4*": [15, 26, 37, 66, 91, 107, 119, 137, 148, 177, 191, 230, 242, 261, 313, 359, 442, 501], "ζ = 1/2*": [27, 41, 61, 62, 80, 102, 115, 139, 152, 182, 187, 229, 241, 262, 313, 356, 443, 504], "ζ = 3/4*": [37, 44, 54, 72, 82, 95, 109, 139, 151, 179, 188, 227, 243, 263, 311, 346, 443, 508], "ζ = 1": [36, 44, 55, 75, 86, 91, 105, 140, 148, 173, 191, 226, 245, 264, 307, 340, 443, 510]}, "(0, 0, ζ)": {"ζ = 0": [0, 0, 0, 68, 99, 103, 123, 136, 151, 175, 195, 222, 231, 261, 304, 334, 452, 525], "ζ = 1/8*": [10, 12, 20, 72, 97, 98, 126, 136, 150, 176, 194, 222, 231, 262, 305, 334, 453, 523], "ζ = 1/4*": [16, 22, 37, 82, 89, 96, 130, 135, 146, 177, 193, 222, 231, 263, 306, 334, 455, 520], "ζ = 3/8*": [19, 27, 51, 75, 95, 100, 128, 134, 143, 179, 191, 223, 232, 264, 307, 334, 457, 517], "ζ = 1/2": [19, 28, 63, 65, 94, 113, 119, 135, 142, 180, 191, 223, 232, 265, 307, 334, 458, 516]}}, "density_of_states": {"bin_width_cm-1": 40, "percent_of_modes": [6, 16, 14, 14, 11, 9, 8, 6, 6, 0, 0, 6, 5, 0]}, "mean_frequency_cm-1": 195, "mean_frequency_by_element_cm-1": {"Zn": 167, "Se": 152, "F": 266}, "debye_temperature_of_the_mean_frequency_K": 374, "widest_gap_cm-1": 83, "branch_groups": [{"branches": 9, "range_cm-1": [0, 163], "kinetic_energy_percent": {"Zn": 38, "F": 31, "Se": 31}}, {"branches": 2, "range_cm-1": [171, 198], "kinetic_energy_percent": {"Se": 71, "Zn": 21}}, {"branches": 2, "range_cm-1": [222, 249], "kinetic_energy_percent": {"Zn": 58, "Se": 41}}, {"branches": 1, "range_cm-1": [261, 266], "kinetic_energy_percent": {"Se": 97}}, {"branches": 1, "range_cm-1": [302, 314], "kinetic_energy_percent": {"F": 52, "Zn": 47}}, {"branches": 1, "range_cm-1": [334, 359], "kinetic_energy_percent": {"F": 68, "Zn": 31}}, {"branches": 1, "range_cm-1": [442, 472], "kinetic_energy_percent": {"F": 87, "Zn": 12}}, {"branches": 1, "range_cm-1": [493, 529], "kinetic_energy_percent": {"F": 90}}], "zero_point_energy_meV_per_atom": 36.3, "vibrational_free_energy_meV_per_atom": {"50 K": 35, "100 K": 30, "200 K": 10, "298 K": -21, "600 K": -156, "1000 K": -395}, "vibrational_entropy_J_per_K_mol_atoms": {"50 K": 5.4, "100 K": 13.2, "200 K": 25.6, "298 K": 34.2, "600 K": 50.7, "1000 K": 63.3}, "isochoric_heat_capacity_J_per_K_mol_atoms": {"50 K": 8.1, "100 K": 14.7, "200 K": 20.5, "298 K": 22.6, "600 K": 24.3, "1000 K": 24.7}, "isochoric_specific_heat_at_298_K_J_per_g_K": 0.416, "mean_on_site_force_constant_N_per_m": {"Zn": 154, "Se": 139, "F": 109}, "rms_displacement_along_one_axis_at_298_K_Å": {"Zn": 0.142, "Se": 0.137, "F": 0.177}, "rms_displacement_along_one_axis_at_0_K_Å": {"Zn": 0.051, "Se": 0.048, "F": 0.076}, "rms_displacement_by_axis_at_298_K_Å": {"Zn": {"a": 0.124, "b": 0.138, "c": 0.137}, "Se": {"a": 0.127, "b": 0.127, "c": 0.147}, "F": {"a": 0.179, "b": 0.15, "c": 0.16}}}, "structure": {"cell": {"a": 8.45, "b": 6.36, "c": 5.956, "beta": 127.99}, "sites": [["Zn", "4c", 0.1335, 0, 0.3747], ["Se", "4c", 0.0276, 0.6367, 0.3248], ["F", "2a", 0, 0.1161, 0], ["F", "2b", 0, 0.1477, 0.5]], "relaxed_in": "r²SCAN", "starting_structure": "a calculated one from the Alexandria database"}, "ground_state": {"method": "r²SCAN", "program": "dft", "energy_above_hull_meV_per_atom": 117, "magnetic_order": "none"}, "notes_on_the_results": {"notes": ["For the interpolation, each force constant, apart from the dipoles' part, which is summed by Ewald's method, is shared among its pair's periodic images, with weights that fall as the seventh power of their distance, and the shares are then adjusted to meet Born and Huang's conditions of rotational invariance and zero stress. That leaves the modes at the superlattice's own wavevectors as they were calculated.", "The zone's boundary is listed only where a wave doubles the cell. The softest mode there has 55% of its kinetic energy on Se and 35% on Zn, and moves the atoms mostly along a. F moves furthest.", "The dispersion's lines are in the reciprocal axes of the conventional cell, and run from Γ up to the wave that doubles the primitive cell. A point with * is interpolated, which is least sure for the lowest branches, and can make a real mode imaginary, or an imaginary one real. At ζ = 0 the longitudinal modes have their shift for that direction."]}, "run_times": {"this_property": ["r²SCAN single point, 85 runs: from 22 s (6 atoms, 192 k-points) to 68 s (12 atoms, 96 k-points) on 4 vCPUs (Intel Xeon), summing to 53 min.", "r²SCAN DFPT permittivity and Born charges with their ground state (6 atoms, 5×5×5 k-mesh, further k-points of its own for the field's response): 31 s on 16 vCPUs (Intel Xeon).", "phonopy, phonon spectrum and thermal properties from given force constants (6 atoms): 2 s on 4 vCPUs (AMD EPYC).", "phonopy, phonon spectrum and thermal properties from given force constants (6 atoms): 16 s on 1 vCPU (Intel Xeon).", "phonopy, phonon density of states from given force constants (6 atoms): 8 s on 1 vCPU (Intel Xeon).", "phonopy, phonon dispersion from given force constants (6 atoms): 1 s on 1 vCPU (Intel Xeon).", "Together these used 3.7 vCPU-hours."]}}